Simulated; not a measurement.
{"formula": "VTe", "space_group": "P4/nmm", "property": "effective masses", "method": {"name": "r²SCAN+rVV10 without spin–orbit coupling or phonons, as the bare bands' conductivity masses, averaged over each edge's carriers at 300 K", "program": "The DFT code and BoltzTraP2 26.3.1", "known_error": "We have no test on magnets or on bands as narrow as its electrons', whose masses depend strongly on the functional, and whose real carriers often hop as small polarons."}, "notes": ["A carrier's mass is the harmonic mean over directions.", "The distance to the next band is the least at one k-point, among the states within 0.1 eV of the edge.", "The masses are averaged over magnetic domains.", "Spin–orbit coupling on its heavy atoms can change the masses markedly.", "The moments are held in their order, which a real crystal may have lost at 300 K. Another order, even of nearly the same energy, can halve or double a heavy mass.", "The remaining notes are on the crystal's structure and ground state.", "The ground state's two gaps alone don't show whether spin–orbit coupling has inverted the bands.", "r²SCAN+rVV10 can choose the wrong magnetic order, or give one to a crystal that really has none."], "caution": "Some of these results are doubtful; see the notes after them.", "structure": {"origin_choice": 2, "cell": {"a": 3.893, "c": 6.714}, "sites": [["V", "2a", 0.75, 0.25, 0], ["Te", "2c", 0.25, 0.25, 0.2773]], "relaxed_in": "r²SCAN+rVV10", "starting_structure": "a calculated one from the Alexandria database"}, "values": {"electron_mass_mₑ": 3.3, "electron_masses_by_direction_mₑ": {"in the ab plane": 2.5, "along c": 8.6}, "electron_density_of_states_mass_mₑ": 6.7, "effective_density_of_conduction_states_at_300_K_per_cm3": 4.4e+20, "distance_to_the_next_conduction_band_of_its_spin_eV": 0.0, "hole_mass_mₑ": 0.41, "hole_masses_by_direction_mₑ": {"in the ab plane": 0.61, "along c": 0.25}, "hole_density_of_states_mass_mₑ": 0.42, "effective_density_of_valence_states_at_300_K_per_cm3": 6.8e+18, "distance_to_the_next_valence_band_of_its_spin_eV": 0.87}, "ground_state": {"method": "r²SCAN+rVV10", "program": "dft", "energy_above_hull_meV_per_atom": 307, "magnetic_order": "antiferromagnetic"}, "notes_on_the_results": {"notes": ["The gap of these bands, 0.21 eV, is well under HSE06's, 0.43, but HSE06 can overstate the gaps of such compounds, so either may be the nearer.", "The real crystal may be a metal, without these band edges.", "The magnetic cell is twice as large as the crystal's primitive cell. That folds the bands, so the next band can be the same one, brought from another wavevector.", "The remaining notes are on the crystal's structure and ground state.", "The crystal's relaxation began in space group Pmmn with 4 atoms in the primitive cell, and ended within 0.03 Å of the higher symmetry of space group P4/nmm.", "The crystal lies 307 meV per atom above another structure of this formula, in space group P6_3/mmc.", "In its magnetic order, a distortion strains the crystal by up to 0.7%, which is averaged out in the structure that is given.", "Calculated moments can open a gap as narrow as this crystal's in one that is really a metal, as r²SCAN's do in TaSe₂, though a real gap may also be wider."]}, "run_times": {"this_property": ["r²SCAN+rVV10 single point with band energies, 6 runs (8 atoms, 180 k-points, spin-polarised): from 6 s (bands at 1 k-point) to 29 s (bands at 320 k-points) on 16 vCPUs (AMD EPYC), summing to 1.9 min.", "BoltzTraP2, band interpolation and Boltzmann transport (8 atoms, 8 bands, 596 irreducible k-points): 9 s on 4 vCPUs (AMD EPYC).", "Together these used 30 vCPU-minutes."]}}